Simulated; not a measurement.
{"formula": "Hg3Se2Br2", "space_group": "C2/m", "property": "relaxed structure and ground state", "method": {"name": "vdW-DF3-opt2", "program": "VASP 6.6.1", "in_general": "The crystal is relaxed with density functional theory in VASP, a plane-wave PAW code, using vdW-DF3-opt2, a nonlocal van der Waals functional, with spin. DFT starts from a learned potential's guess (PET-MAD or PET-OMat) where that lies near the starting structure, and from the starting structure too where the guess goes far. A few collinear magnetic orders are tried wherever a moment survives, and the relaxation keeps the starting symmetry unless such an order lowers it. All this is at 0 K, for perfectly ordered crystals, without zero-point energy, spin–orbit coupling or a Hubbard U. VASP gives the energies, forces and stresses, and our own optimiser moves the atoms and the cell, with the stress corrected for the finite cutoff."}, "values": {"volume_Å3_per_atom": 29.1, "density_g_per_cm3": 7.5, "formation_energy_eV_per_atom": -0.325, "band_gap_eV": 1.12, "least_direct_gap_eV": 1.2, "magnetic_order": "none"}, "structure": {"cell": {"a": 17.52, "b": 9.302, "c": 10, "beta": 90.62}, "sites": [["Hg", "4e", 0.25, 0.25, 0], ["Hg", "4g", 0, 0.2395, 0], ["Hg", "4i", 0.2253, 0, 0.2865], ["Hg", "4i", 0.4703, 0, 0.7243], ["Hg", "8j", 0.1227, 0.2222, 0.7022], ["Se", "8j", 0.0217, 0.229, 0.2529], ["Se", "8j", 0.2326, 0.2715, 0.2536], ["Br", "4i", 0.1131, 0, 0.5013], ["Br", "4i", 0.1276, 0, 0.9768], ["Br", "4i", 0.375, 0, 0.4716], ["Br", "4i", 0.377, 0, 0.0266]], "relaxed_in": "vdW-DF3-opt2", "starting_structure": "a measured one from the Crystallography Open Database", "before_relaxation": {"space_group": "C2/m", "cell": {"a": 17.529, "b": 9.408, "c": 9.775, "beta": 90.49}, "sites": [["Hg", "4e", 0.25, 0.25, 0], ["Hg", "4g", 0, 0.2354, 0], ["Hg", "4i", 0.227, 0, 0.2855], ["Hg", "4i", 0.4751, 0, 0.7295], ["Hg", "8j", 0.124, 0.2236, 0.7012], ["Se", "8j", 0.0182, 0.2355, 0.2549], ["Se", "8j", 0.2347, 0.264, 0.254], ["Br", "4i", 0.1176, 0, 0.51], ["Br", "4i", 0.1259, 0, 0.9776], ["Br", "4i", 0.3757, 0, 0.4783], ["Br", "4i", 0.3769, 0, 0.025]]}}, "measured": ["Measured at an unlisted temperature: a = 17.529 Å, b = 9.408 Å, c = 9.775 Å and β = 90.49° (Journal of Alloys and Compounds 365, 121, 2004; COD 1532891). The relaxed volume is 1.1% larger. In the measured cell, the relaxed fractional coordinates put every atom within 0.12 Å of its measured place."], "notes_on_the_results": {"notes": ["Relaxed Hg₃Se₂Br₂: space group C2/m, 28 atoms in the primitive cell, 29.10 Å³ per atom, 7.50 g/cm³", "Neighbours: Hg1 and Hg2 have 2 Se at 2.56 Å (176 to 180° apart) and 4 Br at 3.17 to 3.26 Å. Hg3 and Hg5 have 2 Se at 2.55 to 2.58 Å (160 to 164° apart), 4 Br at 2.89 to 3.75 Å and 4 Hg at 3.70 to 3.72 Å. Hg4 has 2 Se at 2.53 Å (168° apart) and 4 Br at 3.01 to 3.64 Å. Se1 and Se2 have 3 Hg at 2.53 to 2.58 Å. Br1 has 3 Hg (2 at 2.89 and 1 at 2.93 Å). Br2 has 7 Hg (4 at 3.17, 2 at 3.44 and 1 at 3.52 Å). Br3 has 5 Hg at 3.01 to 3.36 Å. Br4 has 9 Hg at 3.23 to 3.75 Å.", "Formation energy: −0.325 eV per atom, from bcc Hg (space group Im-3m; vdW-DF3-opt2 puts this form 17 meV per atom lower than α-Hg), trigonal Se (space group P3_121) and solid Br₂ (space group Cmce).", "Magnetism: no moments survive from a start with parallel spins.", "Band gap (vdW-DF3-opt2): 1.12 eV, indirect, from the zone-boundary point k = (1, 0, 0) to Γ. The least direct gap is 1.20 eV, at Γ. Here k is in the reciprocal axes of the conventional cell."]}, "run_times": {"this_calculation": ["VASP, vdW-DF3-opt2 single point (28 atoms, 6 k-points, spin-polarised, light settings): 3.8 min on 32 vCPUs (AMD EPYC).", "The learned potential PET-OMat, finite-difference Hessian to precondition DFT's relaxation, 2 runs (28 atoms): 13 to 14 s each on 4 vCPUs (AMD EPYC).", "VASP, vdW-DF3-opt2 relaxation, 2 runs (28 atoms): 18 min (36 k-points, 4 steps) and 22 min (6 k-points, 6 steps) on 32 vCPUs.", "VASP, vdW-DF3-opt2 single point with band energies (28 atoms, 18 k-points, bands at 60 k-points): 13 min on 32 vCPUs (AMD EPYC).", "Together these used 30 vCPU-hours."]}}